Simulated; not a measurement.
{"property": "core-level binding energies and their shifts (XPS)", "surface": "hydroxylated β-Ga₂O₃(010), with 5.8 terminal OH and 5.8 bridging OH per nm²", "species": "What this step leaves on the surface.", "step": "First ligand exchange, on hydroxylated β-Ga₂O₃(010), with 5.8 terminal OH and 5.8 bridging OH per nm²: Ti(OiPr)₄ binds at O–H and loses OiPr as iPrOH", "equation": "O–H* + Ti(OiPr)₄ → O–Ti(OiPr)₃* + iPrOH", "notation": "A star marks what is bound to the surface. OiPr is isopropoxo.", "molecules": ["Ti(OiPr)₄, tetraisopropoxotitanium (TTIP)", "iPrOH, isopropanol"], "structure_from": "r²SCAN+rVV10 in our DFT code relaxed it, after a search with a learned potential. In that functional the step's energy is -1.95 eV, where a negative one is downhill. That doesn't show that the step occurs, and the product may have lower forms.", "series": ["Core levels after a step on several surfaces: Ti(OiPr)₄ binds at X–H and loses OiPr as iPrOH, changing the surface", "Core levels after a step on hydroxylated β-Ga₂O₃(010), with 5.8 terminal OH and 5.8 bridging OH per nm²: TiL₄ binds at O–H and loses L as HL, changing the ligand L"], "slab": "The slab was cut from the bulk crystal, with 6 planes, of which the lowest 2 are held. Water was split on it, at places that were sought with the learned potential PET-MAD and ranked in r²SCAN+rVV10. Its back has the same ending, which is held too. Here its cell has 91 O, 48 Ga, 52 H, Ti and 9 C in all, on 1.37 nm², which makes 0.73 of the added species per nm². The clean face is metastable, as a rearranged form of a slab of 168 atoms lies about 0.9 eV lower in r²SCAN+rVV10.", "definition": "A binding energy is the energy that takes one electron out of that atom's core shell, with the other electrons relaxed and the nuclei held, as in the main line of an X-ray photoelectron spectrum (XPS). It counts from the clean face's vacuum level, with the substrate's own lines held where they are on the clean face, as spectra are aligned in practice. A measured spectrum counts from the sample's Fermi level, and so lies several eV lower, so it's the distances between the lines here, the substrate's included, that compare with one. A shift is this line less the other, so that a positive one is a higher binding energy. Its initial-state part is the change in the depth of the shell's Kohn–Sham level without a hole, and its final-state part is the rest, which is negative where the hole is better screened. Satellites, multiplets and vibrations are left out.", "method": "Plane-wave PAW DFT in VASP 6.6.1, in r²SCAN, HSE06 and PBEsol, all on that one structure, with a cutoff of 450 eV, real-space projectors, Gaussian smearing of 0.05 eV, the Γ point, and the Coulomb kernel cut off across the vacuum. The PAW files are O, Ga_d, H, Ti_sv and C. Each energy is the difference of two self-consistent total energies, with and without the hole (ΔSCF). The hole is spherical and has no spin, and the rest of the core is frozen. The runs have no spin. The electron leaves the slab. Our own classical correction turns the thin slab, with a hole in every cell, into a thick solid with one hole. It treats the hole as a charge in a layered dielectric (after Komsa and Pasquarello, Phys. Rev. Lett. 110, 095505, 2013), whose permittivity is the slab's own answer to a field in r²SCAN. With a hole the bands' fillings are held, with few or no empty bands, so VASP's warnings of too few bands and of their order are expected. The energy is minimised until a step gains under 3 meV, or for at most 16 steps (twice, if those still gain over 30), in PBEsol from the ground state's orbitals, and then in each other functional from the last one's. That aims at the state which grows out of the ground state, though where the hole pulls an empty level down, electrons can drift into it. Charges are Bader's, from critic2, and count the hole's own. They're only a rough guide to a shift, since a hole makes its atom's basin swell, and the border between two atoms of one element moves easily. So a species' gain of Bader electrons overstates what the hole draws from the slab, most of all where its atom is bonded to the surface. A bond here is a distance within about 0.4 Å of the sum of two covalent radii.", "scale": "The calculation gives only differences, so each functional is made to match one measured line of each element, which no shift depends on: Ti 2p3/2 at 453.8 eV from the Fermi level in titanium (as given by the X-Ray Data Booklet), with HSE06 made to match r²SCAN on TiCl4 gas instead; O 1s at 539.9 eV in H2O gas (as given by Ozaki et al., 2016); C 1s at 290.84 eV in CH4 gas (as given by Wang and Chong, 2025); Ga 2p3/2 at 1116.4 eV from the Fermi level in gallium (as given by the X-Ray Data Booklet), with HSE06 made to match r²SCAN on GaMe3 gas instead. ", "known_errors": "Our lab check was on OH, water and small molecules on oxides, half of them on TiO₂. r²SCAN missed 14 measured shifts between two lines of one element in one sample by 0.30 eV on average, or 11% of their mean size (HSE06 by 0.31 eV and PBEsol by 0.29 eV), and by 1.1 at most, and had the right sign in 14 of the 14 of 0.2 eV or more. It missed 4 distances between lines of unlike elements by 0.34 eV on average, or 0.16% (HSE06 by 0.26 eV and PBEsol by 0.53 eV), and by 0.5 at most. That met our own marks. It had no case like this one, with such a species on this sort of substrate, so these values' errors may be larger. A transition metal's own line in a compound is less sure: r²SCAN missed 6 measured shifts of Ti, Cr, Fe and Co between gases by 0.45 eV on average, or 18% (HSE06 by 0.30 eV). The scale of Ti and Ga is set in a metallic crystal, and carries over to other materials less well. On such scales r²SCAN's binding energies of gases were off from measurements by -0.1 to +0.1 eV for Sn, -1.2 to -0.3 eV for Ti, -1.1 to -0.3 eV for Cr, +0.3 to +0.4 eV for Fe and +0.2 to +0.9 eV for Co (at most 0.3%), and no other element was tested. A distance between such a line and another element's has that error too, and shifts between like compounds should be surer. On the molecules by which we chose the PAW files, r²SCAN's shifts differed on average from those of all-electron PySCF, whose whole core relaxes, by 0.09 eV for Ti (3%; 3 molecules; 0.10 eV in the final-state part alone), 0.03 eV for O (2%; 8 molecules; 0.05 eV in the final-state part alone), 0.05 eV for C (1%; 10 molecules; 0.03 eV in the final-state part alone) and 0.04 eV for Ga (2%; 4 molecules; 0.29 eV in the final-state part alone). In tests on a few insulators and semiconductors, a line moved by 0.03 eV on average and 0.16 at most with the holes twice as far apart, at the same coverage (21 holes, in PBEsol); by 0.03 eV on average and 0.10 at most with a thicker slab (9 holes, in PBEsol); by 0.01 eV on average and 0.08 at most with a finer k-mesh (15 holes, in PBEsol); by 0.03 eV on average and 0.13 at most with a cutoff of 600 eV and exact projectors (9 holes, in r²SCAN). Between our thin slabs of one compound, the distance of the substrate's own lines from each other varies by up to about 0.4 eV (0.7 in SrTiO₃). No shift of a surface species from a free molecule was checked against measurements, and such a one also has the error of the face's vacuum level. The lines are for this coverage, and include the field of the species in the other cells. In three PBEsol tests outside metals, a quarter of the coverage moved a line by 0.14 to 0.37 eV, or 14 to 27% of the species' change to the vacuum level. A line also depends on its structure: bonds 0.02 Å shorter moved one molecule's Hf 4f by 0.22 eV.", "doubts_on_the_structure": ["Each line's atom is described by its bonds in the structure that was used."], "substrate": {"about": "Its own lines are of a hole on one atom near the clean slab's middle, which is only 6 Å under its outermost atoms, moved by their initial-state shifts to the mean of that element's atoms there.", "binding_energy_eV": {"Ga 2p3/2": {"r²SCAN": 1122.49, "HSE06": 1122.66, "PBEsol": 1122.23}, "O 1s": {"r²SCAN": 535.74, "HSE06": 535.76, "PBEsol": 535.77}}, "standard_deviation_of_those_atoms'_levels_in_r²SCAN_eV": {"Ga": 0.1, "O": 0.19}, "electronic_permittivity_in_the_slab's_middle_in_r²SCAN": 3.7, "change_of_the_vacuum_level_from_the_clean_face's_in_r²SCAN_eV": -0.73}, "lines": [{"line": "Ti 2p3/2", "atom": "Ti1", "which_is": "Ti in C9H21O3Ti, bonded to 3 O, and to 3 O of the surface", "atoms_like_it_with_itself": 1, "bond_lengths_ang": {"O": [1.8, 1.87, 1.95], "surface O": [1.93, 2.18, 2.24]}, "height_over_the_clean_face's_outermost_heavy_atom_ang": 0.1, "binding_energy_eV": {"r²SCAN": 462.95, "HSE06": 463.25, "PBEsol": 462.5}, "shifts": [{"from": "free Ti(OiPr)4's Ti bonded to 4 O", "eV": {"r²SCAN": 0.65, "HSE06": 0.78, "PBEsol": 0.53}, "initial-state_part_in_r²SCAN_eV": 1.89, "final-state_part_in_r²SCAN_eV": -1.24}], "in_r²SCAN": {"bader_charge_without_and_with_the_hole_e": [2.31, 2.08], "species'_gain_of_bader_electrons_with_the_hole": 0.46, "correction_for_the_hole's_images_already_included_eV": 2.68}}, {"line": "O 1s", "atom": "O2", "which_is": "O in C9H21O3Ti, bonded to C and Ti", "atoms_like_it_with_itself": 3, "bond_lengths_ang": {"C": [1.45], "Ti": [1.95]}, "hydrogen_bonds": ["accepted from O, 2.07 Å from the H"], "height_over_the_clean_face's_outermost_heavy_atom_ang": -0.1, "binding_energy_eV": {"r²SCAN": 536.4, "HSE06": 536.44, "PBEsol": 536.44}, "shifts": [{"from": "the substrate's own line", "eV": {"r²SCAN": 0.67, "HSE06": 0.68, "PBEsol": 0.66}, "initial-state_part_in_r²SCAN_eV": 0.65, "final-state_part_in_r²SCAN_eV": 0.02}, {"from": "free Ti(OiPr)4's O bonded to C and Ti", "eV": {"r²SCAN": 0.08, "HSE06": 0.11, "PBEsol": 0.0}, "initial-state_part_in_r²SCAN_eV": 1.2, "final-state_part_in_r²SCAN_eV": -1.12}], "in_r²SCAN": {"bader_charge_without_and_with_the_hole_e": [-1.19, -0.73], "species'_gain_of_bader_electrons_with_the_hole": 0.22, "range_of_the_like_atoms'_initial-state_shifts_from_this_one_eV": [-0.29, 0.02], "correction_for_the_hole's_images_already_included_eV": 2.67}}, {"line": "C 1s", "atom": "C3", "which_is": "C in C9H21O3Ti, bonded to H, O and 2 C", "atoms_like_it_with_itself": 2, "bond_lengths_ang": {"H": [1.09], "O": [1.44], "C": [1.51, 1.52]}, "height_over_the_clean_face's_outermost_heavy_atom_ang": 1.0, "binding_energy_eV": {"r²SCAN": 291.2, "HSE06": 291.29, "PBEsol": 291.17}, "shifts": [{"from": "free Ti(OiPr)4's C bonded to H, O and 2 C", "eV": {"r²SCAN": -0.55, "HSE06": -0.54, "PBEsol": -0.61}, "initial-state_part_in_r²SCAN_eV": 0.43, "final-state_part_in_r²SCAN_eV": -0.98}], "in_r²SCAN": {"bader_charge_without_and_with_the_hole_e": [0.5, -0.58], "species'_gain_of_bader_electrons_with_the_hole": 0.16, "range_of_the_like_atoms'_initial-state_shifts_from_this_one_eV": [0.0, 0.28], "correction_for_the_hole's_images_already_included_eV": 2.74}}, {"line": "C 1s", "atom": "C4", "which_is": "C in C9H21O3Ti, bonded to H, O and 2 C", "atoms_like_it_with_itself": 1, "bond_lengths_ang": {"H": [1.1], "O": [1.41], "C": [1.52, 1.52]}, "height_over_the_clean_face's_outermost_heavy_atom_ang": 2.7, "binding_energy_eV": {"r²SCAN": 291.97, "HSE06": 292.07, "PBEsol": 291.96}, "shifts": [{"from": "free Ti(OiPr)4's C bonded to H, O and 2 C", "eV": {"r²SCAN": 0.22, "HSE06": 0.24, "PBEsol": 0.18}, "initial-state_part_in_r²SCAN_eV": 1.07, "final-state_part_in_r²SCAN_eV": -0.85}], "in_r²SCAN": {"bader_charge_without_and_with_the_hole_e": [0.57, -0.53], "species'_gain_of_bader_electrons_with_the_hole": 0.16, "correction_for_the_hole's_images_already_included_eV": 2.93}}, {"line": "C 1s", "atom": "C5", "which_is": "C in C9H21O3Ti, bonded to 3 H and C", "atoms_like_it_with_itself": 6, "bond_lengths_ang": {"H": [1.09, 1.09, 1.09], "C": [1.52]}, "height_over_the_clean_face's_outermost_heavy_atom_ang": 1.6, "binding_energy_eV": {"r²SCAN": 289.85, "HSE06": 289.89, "PBEsol": 289.79}, "shifts": [{"from": "free Ti(OiPr)4's C bonded to 3 H and C", "eV": {"r²SCAN": -0.3, "HSE06": -0.28, "PBEsol": -0.38}, "initial-state_part_in_r²SCAN_eV": 0.68, "final-state_part_in_r²SCAN_eV": -0.98}], "in_r²SCAN": {"bader_charge_without_and_with_the_hole_e": [-0.02, -1.1], "species'_gain_of_bader_electrons_with_the_hole": 0.13, "range_of_the_like_atoms'_initial-state_shifts_from_this_one_eV": [-0.32, 0.3], "correction_for_the_hole's_images_already_included_eV": 2.78}}, {"line": "O 1s", "atom": "O6", "which_is": "surface O bonded to H and Ga, and to Ti of the species", "atoms_like_it_with_itself": 2, "bond_lengths_ang": {"H": [0.96], "Ga": [1.92], "species Ti": [2.18]}, "height_over_the_clean_face's_outermost_heavy_atom_ang": -0.4, "binding_energy_eV": {"r²SCAN": 537.13, "HSE06": 537.17, "PBEsol": 537.04}, "shifts": [{"from": "the substrate's own line", "eV": {"r²SCAN": 1.39, "HSE06": 1.41, "PBEsol": 1.27}, "initial-state_part_in_r²SCAN_eV": 0.65, "final-state_part_in_r²SCAN_eV": 0.74}], "in_r²SCAN": {"bader_charge_without_and_with_the_hole_e": [-1.28, null], "correction_for_the_hole's_images_already_included_eV": 2.6}}, {"line": "O 1s", "atom": "O7", "which_is": "surface O bonded to 2 Ga, and to Ti of the species", "atoms_like_it_with_itself": 1, "bond_lengths_ang": {"Ga": [1.83, 1.93], "species Ti": [1.93]}, "height_over_the_clean_face's_outermost_heavy_atom_ang": -1.8, "binding_energy_eV": {"r²SCAN": 535.64, "HSE06": 535.69, "PBEsol": 535.68}, "shifts": [{"from": "the substrate's own line", "eV": {"r²SCAN": -0.1, "HSE06": -0.07, "PBEsol": -0.1}, "initial-state_part_in_r²SCAN_eV": 0.03, "final-state_part_in_r²SCAN_eV": -0.13}], "in_r²SCAN": {"bader_charge_without_and_with_the_hole_e": [-1.26, -0.77], "correction_for_the_hole's_images_already_included_eV": 2.52}}], "agreement_of_the_functionals": {"shifts_whose_sign_they_agree_on": 6, "shifts_whose_sign_they_disagree_on": 0, "other_shifts_within_0.1_eV_of_zero_in_one_or_more": 2, "their_mean_span": "0.10 eV, or 20% of the shifts' mean size"}, "clean_face's_top_atoms'_binding_energies_in_r²SCAN_eV": ["O bonded to H and Ga, 0.2 Å deep: 536.30", "O bonded to H and Ga, 0.6 Å deep: 536.90", "O bonded to H and 2 Ga, 1.7 Å deep: 536.92", "O bonded to 3 Ga, 1.9 Å deep: 535.66", "O bonded to 4 Ga, 3.3 Å deep: 535.92"], "structure": {"about": "In Å, with z along the outward normal. The atoms with lines are numbered, and the rest of the species and the slab's nearest atoms follow.", "cell_ang": [[11.595, 0.0, 0.0], [-2.913, 11.854, 0.0], [0.0, 0.0, 27.0]], "atoms": ["Ti1 0.00 0.00 0.00", "O2 1.21 -1.51 -0.14", "C3 1.83 2.37 0.98", "C4 -1.61 0.39 2.63", "C5 0.34 -3.14 1.50", "O6 -1.64 -1.35 -0.47", "O7 -0.08 0.32 -1.90", "C -2.93 -0.31 2.34", "C -1.08 0.08 4.02", "O -0.63 0.02 1.69", "H -3.31 -0.05 1.35", "H -2.81 -1.40 2.41", "H -3.68 -0.02 3.08", "H -1.77 1.47 2.55", "H -0.92 -0.99 4.14", "H -0.13 0.59 4.19", "H -1.79 0.41 4.78", "C 1.56 -2.43 0.93", "C 2.30 -1.71 2.05", "H 0.67 -3.87 2.24", "H -0.32 -2.43 2.00", "H -0.22 -3.68 0.74", "H 2.21 -3.18 0.47", "H 1.61 -1.08 2.61", "H 3.09 -1.05 1.67", "H 2.75 -2.43 2.73", "C 2.64 1.78 2.12", "C 0.72 3.27 1.48", "O 1.32 1.33 0.14", "H 3.07 2.59 2.71", "H 3.45 1.18 1.73", "H 2.00 1.18 2.77", "H 2.51 2.95 0.34", "H 1.14 4.08 2.07", "H 0.17 3.74 0.65", "H 0.02 2.72 2.11", "H -1.92 -1.86 0.30", "H 2.33 0.75 -1.03", "Ga -0.10 -0.73 -3.40", "H 4.14 -1.72 0.30", "Ga -2.79 -1.56 -1.99", "Ga -0.38 2.21 -2.01", "H 0.13 -2.94 -1.19", "H 0.59 -5.65 0.25", "H -1.54 2.40 0.24", "O -1.38 1.72 -0.42", "H 2.06 4.72 -1.04", "Ga 2.89 -1.60 -1.84", "O 2.60 -3.48 -1.88", "O -1.52 -5.52 -0.19", "H -2.61 0.77 -1.15", "H 0.44 6.11 0.17", "H 5.00 3.07 0.25", "O 2.59 4.32 -1.76", "O -0.11 4.06 -1.87", "O 4.95 2.20 -0.15", "O 2.76 0.33 -1.82", "O -0.13 -3.56 -1.89", "O -3.16 0.33 -1.85", "O 4.36 -1.63 -0.63"]}, "run_times": ["the ground state of a slab in VASP, in PBEsol and then r²SCAN and then HSE06, with its answer to a field (201 atoms): 5,513 s on 16 vCPUs (Intel Xeon).", "a core hole of a slab in VASP, in PBEsol and then r²SCAN and then HSE06, 7 runs (201 atoms): 2,715 to 3,517 s each on 16 vCPUs (AMD EPYC, Intel Xeon)."]}